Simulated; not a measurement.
{"formula": "H3S2", "space_group": "P1", "property": "relaxed structure and formation energy", "method": {"name": "r²SCAN+rVV10", "program": "dft", "known_error": "On molecular and organic crystals with hydrogen in our tests, none with a Hubbard U, it put 14 formation energies 0.1 eV per atom below their measured enthalpies, and made volumes 5% too small, on average. Its competing phases and elements may have used any of our builds. Put on one zero, their energies agreed within 0.13 meV per atom in nine of ten, but about one magnetic run in fifty ended in another state."}, "notes": ["DFT took every step of the relaxation. No distortion of lower symmetry was looked for, except any that an order of spins or orbitals brings, so the crystal may be unstable against one.", "The hull is built from a list of measured and predicted phases of these elements, in the same method. Most of those were relaxed by a learned potential and then loosely by DFT, which in a few left the potential's cell as it was.", "The formation energy leaves out zero-point energy, which matters with so much hydrogen.", "The cohesive energy is relative to free atoms, and not to free molecules.", "A label such as H1 counts that element's sites, in the structure's order.", "In a crystal of molecules, the gap in r²SCAN+rVV10 was typically 35 to 45% narrower than by G₀W₀ in our tests."], "caution": "Some of these results are doubtful; see the notes after them.", "values": {"formation_energy_eV_per_atom": -0.131, "energy_above_hull_meV_per_atom": 27, "cohesive_energy_eV_per_atom": 2.76, "band_gap_eV": 3.71, "gap_is_direct": false, "least_direct_gap_eV": 4.1, "density_g_per_cm3": 1.51, "volume_Å3_per_atom": 14.8, "magnetic_order": "none", "dimensions_of_bonding": 0, "is_polar": true, "nearest_neighbours_Å": {"H–S": 1.35}, "neighbours": {"H1, H2, H4 and H6": "1 S at 1.35 to 1.36 Å, facing 1 S at 2.53 to 2.70 Å (S–H···S 136 to 171°)", "H3": "1 S at 1.35 Å, facing 1 S at 2.93 Å (S–H···S 125°)", "H5": "1 S at 1.36 Å, facing 1 S at 2.44 Å (S–H···S 174°)", "S1 and S2": "1 H at 1.35 to 1.36 Å and 1 S at 2.07 Å", "S3 and S4": "2 H at 1.35 to 1.36 Å (91 to 93° apart)"}, "lowest_mixture_of_other_formulas": [{"formula": "H2S", "space_group": "Pbcm", "share_of_atoms": 0.9, "formation_energy_eV_per_atom": -0.175, "structure_is_from": "the Materials Project"}, {"formula": "S", "share_of_atoms": 0.1}], "energy_above_that_mixture_meV_per_atom": 27}, "structure": {"cell": {"a": 3.981, "b": 5.351, "c": 7.271, "alpha": 78.53, "beta": 77.27, "gamma": 86.82}, "sites": [["H", "1a", 0, 0, 0], ["H", "1a", -0.3393, 0.3534, 0.6202], ["H", "1a", 0.1437, 0.6819, 0.7154], ["H", "1a", 0.5378, 0.6766, 0.2071], ["H", "1a", 0.6896, 0.8373, 0.7479], ["H", "1a", 0.7204, 0.1923, 0.3938], ["S", "1a", 0.2243, 0.749, 0.2979], ["S", "1a", 0.1733, 0.0901, 0.1141], ["S", "1a", 0.4704, 0.2062, 0.5517], ["S", "1a", 0.8441, 0.6352, 0.8444]], "relaxed_in": "r²SCAN+rVV10", "before_relaxation": {"source": "a calculated one from the Alexandria database", "space_group": "P1", "cell": {"a": 4.851, "b": 6.45, "c": 6.847, "alpha": 75.95, "beta": 83.02, "gamma": 79.77}, "sites": [["H", "1a", 0, 0, 0], ["H", "1a", 0.1215, 0.2859, 0.9007], ["H", "1a", 0.2622, 0.7074, 0.7121], ["H", "1a", 0.4008, 0.2401, 0.3549], ["H", "1a", 0.6599, 0.9944, 0.6956], ["H", "1a", 0.8013, 0.2559, 0.2984], ["S", "1a", 0.034, 0.6597, 0.6429], ["S", "1a", 0.1876, 0.1078, 0.0508], ["S", "1a", 0.5902, 0.3241, 0.4297], ["S", "1a", 0.7211, 0.7986, 0.8284]]}}, "notes_on_the_results": {"notes": ["The crystal's relaxation moved far from the starting structure.", "The strongest bonds, judged by their lengths, form separate H₂S₂ and H₂S groups, and the shortest contact between those is H–S at 2.44 Å. That joins two of one kind of part, and not parts of different kinds. Between atoms other than H it is S–S at 3.34 Å.", "Started from a learned potential's guess instead, DFT relaxes the crystal into another form, which isn't clearly lower.", "The formation energy is relative to H₂ molecules and orthorhombic S₈.", "No moments survive from a start with parallel spins.", "The band gap is indirect, from a point near k = (0.09, 0.46, 0.13) to the zone-boundary point k = (0.5, 0, 0). The least direct gap lies at a point near k = (0.37, −0.35, 0.49). Here k is in the reciprocal axes of the conventional cell."]}, "run_times": {"relaxation_and_ground_state": ["The learned potential PET-MAD, first guess at the structure, which DFT may not use (10 atoms): 14 s on 4 vCPUs (AMD EPYC).", "r²SCAN+rVV10 single point (10 atoms, 72 k-points, spin-polarised): 16 s on 16 vCPUs (Intel Xeon).", "r²SCAN+rVV10 single point (10 atoms, 45 k-points, spin-polarised): 11 s on 4 vCPUs (Intel Xeon).", "r²SCAN+rVV10 relaxation, 7 runs (10 atoms): from 4 s (60 k-points, 2 steps) to 31 s (280 k-points, 2 steps) on 16 vCPUs (Intel Xeon), summing to 98 s.", "r²SCAN+rVV10 single point with band energies, 2 runs (10 atoms, 72 k-points): 5 s (bands at 97 k-points) and 8 s (bands at 230 k-points) on 16 vCPUs (Intel Xeon).", "r²SCAN+rVV10 single point with band energies (10 atoms, 72 k-points, bands at 30 k-points): 7 s on 4 vCPUs (Intel Xeon).", "Together these used 36 vCPU-minutes."]}}